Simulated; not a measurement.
{"formula": "Sr12Au6Al", "space_group": "Im-3", "property": "relaxed structure and formation energy", "method": {"name": "r²SCAN", "program": "dft", "known_error": "On alloys and other crystals with few anions or none in our tests, it missed measured formation enthalpies by 0.05 eV per atom and volumes by 1.5% on average. Its competing phases and elements may have used any of our builds. Put on one zero, their energies agreed within 0.13 meV per atom in nine of ten, but about one magnetic run in fifty ended in another state."}, "notes": ["A learned potential took the relaxation's first steps, and DFT finished it. No distortion of lower symmetry was looked for, except any that an order of spins or orbitals brings, so the crystal may be unstable against one.", "The values with spin–orbit coupling rest on a further run, with no atom moved. All the others leave it out.", "The hull is built from a list of measured and predicted phases of these elements, in the same method. Most of those were relaxed by a learned potential and then loosely by DFT, which in a few left the potential's cell as it was.", "In our tests the cohesive energies of 22 transition metals missed by 0.4 eV per atom on average, and a compound carries its elements' errors in proportion.", "The states at the Fermi level are averaged over about 0.1 eV.", "The formation energy is relative to fcc Sr (ferromagnetic in r²SCAN, unlike the real metal; the moments lower that metal by about 8 meV per Sr atom), fcc Au and fcc Al.", "Our list of phases has no other structure of this formula, so none was compared."], "structure": {"cell": {"a": 11.107}, "sites": [["Sr", "24g", 0, 0.1778, 0.3014], ["Au", "12e", 0.1274, 0, 0.5], ["Al", "2a", 0, 0, 0]], "relaxed_in": "r²SCAN", "before_relaxation": {"source": "a guess, made by putting other elements into a known structure and scaling its cell", "space_group": "Im-3", "cell": {"a": 11.118}, "sites": [["Sr", "24g", 0, 0.1828, 0.2957], ["Au", "12e", 0.1183, 0, 0.5], ["Al", "2a", 0, 0, 0]]}}, "values": {"formation_energy_eV_per_atom": -0.515, "energy_above_hull_meV_per_atom": 67, "cohesive_energy_eV_per_atom": 2.92, "band_gap_eV": 0.0, "states_at_fermi_level_per_eV_per_atom": 0.8, "unenhanced_sommerfeld_coefficient_mJ_per_K2_per_mol_of_atoms": 1.89, "density_g_per_cm3": 5.48, "volume_Å3_per_atom": 36.06, "magnetic_order": "none", "formation_energy_with_spin_orbit_eV_per_atom": -0.515, "band_gap_with_spin_orbit_eV": 0.0, "states_at_fermi_level_with_spin_orbit_per_eV_per_atom": 0.76, "dimensions_of_bonding": 3, "is_polar": false, "nearest_neighbours_Å": {"Au–Au": 2.83, "Sr–Au": 3.09, "Sr–Al": 3.89}, "neighbours": {"Sr": "3 Au (1 at 3.09 and 2 at 3.28 Å), 1 Al at 3.89 Å and 1 Sr at 3.95 Å", "Au": "1 Au at 2.83 Å and 6 Sr (2 at 3.09 and 4 at 3.28 Å)", "Al": "12 Sr at 3.89 Å [icosahedron]"}, "lowest_mixture_of_other_formulas": [{"formula": "Sr2Au", "space_group": "Pbca", "share_of_atoms": 0.695, "formation_energy_eV_per_atom": -0.59, "structure_is_by_analogy": true}, {"formula": "Sr3Au2", "space_group": "R-3", "share_of_atoms": 0.21, "formation_energy_eV_per_atom": -0.693, "structure_is_from": "the Materials Project"}, {"formula": "Sr4Al5", "space_group": "P6_3/mmc", "share_of_atoms": 0.095, "formation_energy_eV_per_atom": -0.282, "structure_is_by_analogy": true}], "energy_above_that_mixture_meV_per_atom": 67}, "notes_on_the_results": {"notes": ["No lower state came from starting with parallel spins. The first, coarse run had moments, which died in the relaxation."]}, "run_times": {"relaxation_and_ground_state": ["The learned potential PET-MAD, first guess at the structure, which DFT may not use (19 atoms): 8 s on 4 vCPUs (AMD EPYC).", "r²SCAN single point, 2 runs (19 atoms): 21 s (4×4×4 k-mesh, light settings) and 79 s (3×3×3 k-mesh, spin-polarised) on 4 vCPUs (Intel Xeon).", "r²SCAN single point, 2 runs (19 atoms, 4×4×4 k-mesh, spin-polarised, light settings): 19 to 30 s each on 16 vCPUs.", "r²SCAN relaxation, 3 runs (19 atoms): from 21 s (5×5×5 k-mesh, 2 steps) to 77 s (4×4×4 k-mesh, spin-polarised, 5 steps) on 16 vCPUs (Intel Xeon), summing to 2.6 min.", "r²SCAN single point with band energies (19 atoms, 4×4×4 k-mesh, bands at 38 k-points): 25 s on 16 vCPUs (Intel Xeon).", "r²SCAN single point with density of states (19 atoms, 3×3×3 k-mesh, 6×6×6 k-mesh for the density of states): 13 s on 16 vCPUs (Intel Xeon).", "r²SCAN+SOC single point with density of states (19 atoms, 3×3×3 k-mesh, 6×6×6 k-mesh for the density of states): 41 s on 16 vCPUs (Intel Xeon).", "Together these used 82 vCPU-minutes."]}}